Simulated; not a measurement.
{"formula": "SrSc4Au5", "space_group": "P4/mmm", "property": "optical response and colour of a metal", "method": {"name": "r²SCAN", "program": "dft", "known_error": "In our tests on 21 metals, its reflectance near 633 nm missed the measured one by 4 percentage points in the median, but by 19 to 28 in copper, TiN and AuAl₂, and in an earlier test by 38 in VN."}, "notes": ["The spectrum is that of independent particles, without local fields or spin–orbit coupling. The free electrons' damping isn't calculated, but taken as 0.1 eV. The transitions between bands are smeared by 0.1 eV, and their lifetimes, which would smooth peaks and dips, are left out.", "A reflectance is a flat surface's at normal incidence, and the colour is that of its mirror reflection in daylight. They and ε are means over polarisations. The film is free-standing and has that mean ε, and the sunlight is AM1.5G. The sphere is far smaller than the wavelength, and a value for a range is a mean over photon energy. The dip is the lowest clear local minimum from 390 to 750 nm, and its place is only rough.", "r²SCAN puts the filled d bands of Au too high, so any transitions from them begin too low, in a true metal by some tenths of an eV.", "The lowest plasmon is taken as the first energy at which ε₁ rises through zero with an ε₂ under 2, or under 5 if that zero is sharp. The strongest peak of energy loss can lie far higher. Over 8 eV ε₁ often grazes zero, so the plasmon can be many eV wide, and another zero could have counted. Its energy hasn't been tested against measurement."], "structure": {"cell": {"a": 3.443, "c": 17.477}, "sites": [["Sr", "1a", 0, 0, 0], ["Sc", "2g", 0, 0, 0.2137], ["Sc", "2g", 0, 0, 0.4053], ["Au", "1d", 0.5, 0.5, 0.5], ["Au", "2h", 0.5, 0.5, 0.1301], ["Au", "2h", 0.5, 0.5, 0.3103]], "relaxed_in": "r²SCAN", "starting_structure": "a calculated one from the Alexandria database"}, "values": {"unscreened_plasma_energy_of_free_electrons_eV": 4.44, "least_unscreened_plasma_energy_over_polarisations_eV": 2.53, "polarisation_of_plasmon_and_onset": "across c", "lowest_plasmon_eV": 11.74, "interband_onset_eV": null, "reflectance_percent": {"450 nm": 33, "550 nm": 34, "633 nm": 48, "650 nm": 50}, "permittivity_at_633_nm": {"ε1": -3.0, "ε2": 7.0}, "dip_in_reflectance": {"wavelength_nm": 500, "reflectance_percent": 31}, "interband_ε2": {"0.5 eV": 111, "0.75 eV": 42, "1 eV": 15, "1.25 eV": 9.1, "1.5 eV": 6.7, "2 eV": 6.5, "3 eV": 8.0, "5 eV": 6.9}, "plasmonic_quality_−ε1/ε2_at_633_nm": 0.43, "colour_CIELAB": {"L*": 67, "a*": 11, "b*": 5, "C*": 12}, "sunlight_absorbed_by_an_opaque_piece_percent": 40, "daylight_through_a_10_nm_film_percent": 53, "width_of_hyperbolic_range_eV": 0.0, "absorption_of_a_small_sphere_in_water_um2_per_um3": {"400 to 700 nm": 27, "700 to 1350 nm": 8.8}, "mean_interband_ε2_from_800_to_2500_nm": 29}, "ground_state": {"method": "r²SCAN", "program": "dft", "energy_above_hull_meV_per_atom": 29, "magnetic_order": "none"}, "notes_on_the_results": {"notes": ["The free electrons' plasma energy is 4.44 eV (5.1 across c and 2.5 along c). The plasmon is given for light polarised across c, where the crystal conducts best. That polarisation's ε₁ first rises through zero at 2.24 eV, but with an ε₂ of 5.9 that is too damped to count as a plasmon. The lowest zero that is sharp, or has little loss, is the plasmon at 11.74 eV.", "Up to 8 eV, the mean ε₂ of the transitions between bands has local peaks of 8.2 at 3.4 eV and 10 at 5.6 eV. For light polarised across c, the ε₂ of the transitions between bands is already over 1 at 0.3 eV, the lowest energy that is looked at, so no onset is given. A clear window, in which it stays under 1 just above the plasmon, is looked for only where the plasmon lies under 5 eV.", "At 633 nm, depending on the polarisation, it reflects 47% across c and 50% along c, a contrast of 3 points.", "Between 0.5 and 5 eV, a small sphere of it in water absorbs with its most prominent peak at 2.08 eV, where its cross-section for each volume is 32 μm² per μm³ and ε is −1.6 + 6.2i for the polarisation that absorbs most. The sphere's plasmon needs ε₁ near −3.5 and a small ε₂.", "From 0.3 eV, the lowest energy that is looked at, to 0.50 eV, ε₁ is negative for one polarisation and positive for another, and that is the widest of several such stretches. But to count as hyperbolic it has to be larger in size than ε₂ in both, and no such range is 0.05 eV wide. Within that stretch it comes nearest at 0.40 eV, where ε is −164 + 153i across c and 42 + 147i along c."]}, "run_times": {"this_property": ["r²SCAN single point with independent-particle optics (10 atoms, 324 k-points, 162-point k-mesh for the optics, 165 bands, k·p interpolation between the k-points): 1.7 min on 4 vCPUs (AMD EPYC)."]}}